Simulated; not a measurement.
{"formula": "AuZnGa2", "space_group": "P2_1/m", "property": "optical response and colour of a metal", "method": {"name": "r²SCAN", "program": "dft", "known_error": "In our tests on 21 metals, its reflectance near 633 nm missed the measured one by 4 percentage points in the median, but by 19 to 28 in copper, TiN and AuAl₂, and in an earlier test by 38 in VN."}, "notes": ["The spectrum is that of independent particles, without local fields or spin–orbit coupling. The free electrons' damping isn't calculated, but taken as 0.1 eV. The transitions between bands are smeared by 0.1 eV, and their lifetimes, which would smooth peaks and dips, are left out.", "A reflectance is a flat surface's at normal incidence, and the colour is that of its mirror reflection in daylight. They and ε are means over polarisations. The film is free-standing and has that mean ε, and the sunlight is AM1.5G. The sphere is far smaller than the wavelength, and a value for a range is a mean over photon energy.", "r²SCAN puts the filled d bands of Au too high, so any transitions from them begin too low, in a true metal by some tenths of an eV.", "The lowest plasmon is taken as the first energy at which ε₁ rises through zero with an ε₂ under 2, or under 5 if that zero is sharp. The strongest peak of energy loss can lie far higher. Over 8 eV ε₁ often grazes zero, so the plasmon can be many eV wide, and another zero could have counted. Its energy hasn't been tested against measurement."], "structure": {"cell": {"a": 3.947, "b": 7.923, "c": 4.75, "beta": 110.68}, "sites": [["Au", "2e", 0.1888, 0.25, 0.4107], ["Zn", "2e", 0.8726, 0.25, 0.8339], ["Ga", "4f", 0.3586, 0.5377, 0.7266]], "relaxed_in": "r²SCAN", "starting_structure": "a calculated one from the Alexandria database"}, "values": {"unscreened_plasma_energy_of_free_electrons_eV": 6.25, "least_unscreened_plasma_energy_over_polarisations_eV": 5.71, "polarisation_of_plasmon_and_onset": "in the direction in which the crystal conducts best", "lowest_plasmon_eV": 13.89, "interband_onset_eV": null, "reflectance_percent": {"450 nm": 75, "550 nm": 71, "633 nm": 69, "650 nm": 70}, "permittivity_at_633_nm": {"ε1": -13, "ε2": 38}, "interband_ε2": {"0.5 eV": 53, "0.75 eV": 50, "1 eV": 55, "1.25 eV": 45, "1.5 eV": 43, "2 eV": 37, "3 eV": 14, "5 eV": 3.6}, "plasmonic_quality_−ε1/ε2_at_633_nm": 0.33, "colour_CIELAB": {"L*": 88, "a*": -1, "b*": -3, "C*": 3}, "sunlight_absorbed_by_an_opaque_piece_percent": 28, "daylight_through_a_10_nm_film_percent": 10, "width_of_hyperbolic_range_eV": 0.0, "absorption_of_a_small_sphere_in_water_um2_per_um3": {"400 to 700 nm": 8.1, "700 to 1350 nm": 2.9}, "mean_interband_ε2_from_800_to_2500_nm": 49}, "ground_state": {"method": "r²SCAN", "program": "dft", "energy_above_hull_meV_per_atom": 68, "magnetic_order": "none"}, "notes_on_the_results": {"notes": ["The free electrons' plasma energy is 6.25 eV (6.7 nearly perpendicular to the bc plane, 6.3 along b and 5.7 at 3° from c). The plasmon is given for light polarised in the direction in which the crystal conducts best. With the transitions between bands, the lowest plasmon lies at 13.89 eV, where that polarisation's ε₁ rises through zero and ε₂, with the free electrons' part, is 0.94.", "Up to 8 eV, the mean ε₂ of the transitions between bands has a local peak of 55 at 1.0 eV. For light polarised in the direction in which the crystal conducts best, the ε₂ of the transitions between bands is already over 1 at 0.3 eV, the lowest energy that is looked at, so no onset is given. A clear window, in which it stays under 1 just above the plasmon, is looked for only where the plasmon lies under 5 eV.", "At 633 nm, depending on the polarisation, the reflectance runs from 68 to 71%, a contrast of 3 points.", "The absorption of a small sphere of it in water has no strong, clear peak between 0.5 and 5 eV, but rises to 115 μm² per μm³ by 5 eV. The sphere's plasmon needs ε₁ near −3.5 and a small ε₂.", "From 0.87 eV to 1.67 eV, ε₁ is negative for one polarisation and positive for another. But to count as hyperbolic it has to be larger in size than ε₂ in both, and no such range is 0.05 eV wide. Within that stretch it comes nearest at 1.40 eV, where ε is −17 + 41i at 10° from a and 13 + 48i at 10° from c."]}, "run_times": {"this_property": ["r²SCAN single point with independent-particle optics (8 atoms, 432 k-points, 216-point k-mesh for the optics, 100 bands, k·p interpolation between the k-points): 77 s on 4 vCPUs (AMD EPYC)."]}}